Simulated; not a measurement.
{"formula": "Ni21Al2B6", "space_group": "Fm-3m", "property": "magnetic ground state among collinear orders", "method": {"name": "r²SCAN", "program": "dft", "known_error": "On metals of V to Ni other than oxides and halides in our tests, it told rightly whether a magnet has a net moment or is an antiferromagnet in 82 of 96, made strong magnets' net moments 14% too large on average, and gave moments to 13 of 22 that have no magnetic order. Its competing phases and elements may have used any of our builds. Put on one zero, their energies agreed within 0.13 meV per atom in nine of ten, but about one magnetic run in fifty ended in another state."}, "notes": ["The moments are spins alone, and a site's is that within a sphere whose radius is about 0.4 of its atom's shortest bond.", "A label such as Ni1 counts that element's sites, in the structure's order.", "Moments that are too large can reverse the polarisation's sign, as they do in iron.", "In our tests r²SCAN made most magnetic metals' net moments too large, a few by over half. A weak moment can be several times too large, and even a large one may not be real."], "caution": "Some of these results are doubtful; see the notes after them.", "values": {"magnetic_order": "ferromagnetic", "kind_of_order_is_decided_in_this_method": true, "net_moment_μB_per_formula_unit": 1.89, "magnetisation_T": 0.079, "site_moments_μB": {"Ni1": 0.68, "Ni3": 0.11}, "spin_polarisation_at_fermi_level_percent": -33, "list_of_orders": [{"order": "parallel spins", "energy_meV_per_magnetic_atom": 0}, {"order": "spins opposed in 1/3 of the Ni1–Ni1 pairs at 7.32 Å", "energy_meV_per_magnetic_atom": 12.0}, {"order": "spins opposed in half of the Ni1–Ni1 pairs at 7.32 Å", "energy_meV_per_magnetic_atom": 12.7}, {"order": "spins opposed in 2/3 of the Ni1–Ni1 pairs at 7.32 Å (0.5 μB on Ni)", "energy_meV_per_magnetic_atom": 24}]}, "structure": {"cell": {"a": 10.359}, "sites": [["Ni", "4a", 0, 0, 0], ["Ni", "32f", 0.3826, 0.3826, 0.3826], ["Ni", "48h", 0, 0.169, 0.169], ["Al", "8c", 0.25, 0.25, 0.25], ["B", "24e", 0.2733, 0, 0]], "relaxed_in": "r²SCAN", "starting_structure": "a calculated one from the Materials Project"}, "ground_state": {"method": "r²SCAN", "program": "dft", "energy_above_hull_meV_per_atom": 0}, "notes_on_the_results": {"notes": ["By their coarse meshes of k-points, the list's energies can be several meV off.", "The polarisation is averaged over about 0.1 eV, and is negative since it favours the minority spin.", "This is the lowest state found from five collinear starts. The list's distances and energies, per magnetic atom, are from rougher runs with fewer k-points, on the structure relaxed from parallel spins. With the full k-points, and relaxed only where that promised a gain, the best other state of short period (spins opposed in half of the pairs at 7.32 Å) lies 15.3 meV per magnetic atom higher. An order that turns over less often, as with two layers up and two down, or unevenly, as with one spin in four, lies closer to parallel spins, at +11.7 meV per magnetic atom with the full k-points, but isn't counted as the best other state. The list leaves out the state without moments, which lies at +29. The atoms that count as magnetic here are 5% of the Ni."]}}